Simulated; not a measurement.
{"formula": "LiTl2InF6", "space_group": "Fm-3m", "property": "band gap", "method": {"name": "HSE06, without phonons or spin–orbit coupling, but for the values that name the coupling", "program": "dft", "known_error": "In our tests on ten halides of Tl or Pb, HSE06 without spin–orbit coupling missed the measured gap by 0.3 eV on average, either way."}, "notes": ["The change that spin–orbit coupling makes to the gap is from HSE06 made self-consistent with it.", "In our tests on five halides of Tl or Pb, HSE06's gap with the coupling was 0.4 to 1.0 eV narrower than the measured one."], "values": {"band_gap_eV": 5.14, "gap_type": "direct", "valence_top_at": "X", "conduction_bottom_at": "X", "least_direct_gap_eV": 5.14, "band_gap_with_spin_orbit_eV": 4.98, "least_direct_gap_with_spin_orbit_eV": 4.98}, "structure": {"cell": {"a": 8.392}, "sites": [["Li", "4a", 0, 0, 0], ["Tl", "8c", 0.25, 0.25, 0.25], ["In", "4b", 0.5, 0.5, 0.5], ["F", "24e", 0.251, 0, 0]], "relaxed_in": "r²SCAN", "starting_structure": "a calculated one from the Materials Project"}, "ground_state": {"method": "r²SCAN", "program": "dft", "energy_above_hull_meV_per_atom": 0, "band_gap_eV": 4.47, "band_gap_with_spin_orbit_eV": 4.3, "magnetic_order": "none"}, "run_times": {"this_property": ["HSE06 single point (10 atoms, 4×4×4 k-mesh): 8 s on 16 vCPUs (AMD EPYC).", "HSE06 single point with band energies (10 atoms, 3×3×3 k-mesh, bands at 1 k-point): 9 s on 16 vCPUs (AMD EPYC).", "HSE06+SOC single point with band energies (10 atoms, 3×3×3 k-mesh, bands at 1 k-point): 39 s on 16 vCPUs (AMD EPYC).", "Together these used 15 vCPU-minutes."]}}